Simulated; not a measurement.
{"formula": "La2IrZn16", "space_group": "R3m", "property": "plasma frequency and Fermi velocity", "method": {"name": "r²SCAN", "program": "The DFT code and BoltzTraP2 26.3.1", "known_error": "In our tests on 28 metals, its plasma frequencies missed the measured ones by 13% in the median and were mostly too high, most of all in the magnets Fe and FeSn, at 1.7 and 2.6 times the measured."}, "notes": ["BoltzTraP2 interpolated the bands from 1353 irreducible k-points. The sums over the Fermi surface are at 300 K, without spin–orbit coupling. The plasma frequency is Drude's, unscreened. All electrons are taken to have one mean free path λ, which isn't calculated. Correlations that make electrons heavier are left out."], "values": {"plasma_frequency_eV": 3.0, "rms_fermi_velocity_1e5_m_per_s": 3.58, "resistivity_times_mean_free_path_1e-16_ohm_m2": 21.8, "lowest_plasma_frequency_eV": 2.94, "highest_plasma_frequency_eV": 3.11, "resistivity_times_mean_free_path_along_best_axis_1e-16_ohm_m2": 20.7, "resistivity_times_mean_free_path_along_worst_axis_1e-16_ohm_m2": 22.5}, "structure": {"cell": {"a": 9.005, "c": 13.174}, "sites": [["La", "3a", 0, 0, 0], ["La", "3a", 0, 0, 0.3263], ["Ir", "3a", 0, 0, 0.5583], ["Zn", "3a", 0, 0, 0.7577], ["Zn", "9b", 0.1638, 0.8362, 0.4911], ["Zn", "9b", 0.1668, 0.8332, 0.1481], ["Zn", "9b", 0.1692, 0.8308, 0.8392], ["Zn", "18c", 0, 0.2821, 0.6572]], "relaxed_in": "r²SCAN", "starting_structure": "a calculated one from the Alexandria database"}, "ground_state": {"method": "r²SCAN", "program": "dft", "energy_above_hull_meV_per_atom": 10, "magnetic_order": "none"}, "notes_on_the_results": {"notes": ["The plasma frequency is 2.94 eV in the ab plane and 3.11 along c, with a root mean square of 3.00. On their own k-mesh, these sums have 0.44 states per eV and atom at the Fermi level.", "The resistivity times λ is 22.5 × 10⁻¹⁶ Ω m² in the ab plane and 20.7 along c, with a harmonic mean of 21.8."]}, "run_times": {"this_property": ["r²SCAN single point with band energies, 9 runs (19 atoms, 175 k-points): from 18 s (bands at 35 k-points) to 4.8 min (bands at 1,353 k-points) on 16 vCPUs (AMD EPYC), summing to 13 min.", "BoltzTraP2, band interpolation and Boltzmann transport, 5 runs (19 atoms, 6 bands): from 3 s (35 irreducible k-points) to 14 s (1,353 irreducible k-points) on 4 vCPUs (AMD EPYC), summing to 29 s.", "Together these used 3.5 vCPU-hours."]}}